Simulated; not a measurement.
{"formula": "Cs4La3YO8", "space_group": "R-3m", "property": "effective masses", "method": {"name": "r²SCAN without spin–orbit coupling or phonons, as the bare bands' conductivity masses, averaged over each edge's carriers at 300 K", "program": "The DFT code and BoltzTraP2 26.3.1", "known_error": "In our tests against HSE06 with spin–orbit coupling, r²SCAN's mean masses were 8% off for the electrons of 12 semiconductors and 13% off for the holes of nine, which were mostly too light."}, "notes": ["A carrier's mass is the harmonic mean over directions.", "The distance to the next band is the least at one k-point, among the states within 0.1 eV of the edge.", "The calculated cell is nearly 4 copies of a smaller one. That folds the bands, so the next band can be the same one, brought from another wavevector.", "The remaining notes are on the crystal's structure and ground state.", "The gap in r²SCAN is typically 20 to 30% too narrow, by our tests."], "values": {"electron_mass_mₑ": 0.57, "electron_masses_by_direction_mₑ": {"in the ab plane": 0.5, "along c": 0.78}, "electron_density_of_states_mass_mₑ": 0.91, "effective_density_of_conduction_states_at_300_K_per_cm3": 2.2e+19, "distance_to_the_next_conduction_band_eV": 0.0, "hole_mass_mₑ": 1.9, "hole_masses_by_direction_mₑ": {"in the ab plane": 1.7, "along c": 2.7}, "hole_density_of_states_mass_mₑ": 4.0, "effective_density_of_valence_states_at_300_K_per_cm3": 2e+20, "distance_to_the_next_valence_band_eV": 0.0}, "structure": {"cell": {"a": 7.419, "c": 20.657}, "sites": [["Cs", "3a", 0, 0, 0], ["Cs", "9e", 0.5, 0, 0], ["La", "9d", 0.5, 0, 0.5], ["Y", "3b", 0, 0, 0.5], ["O", "6c", 0, 0, 0.2235], ["O", "18h", 0.16, 0.84, 0.5562]], "relaxed_in": "r²SCAN", "starting_structure": "a calculated one from the Alexandria database"}, "ground_state": {"method": "r²SCAN", "program": "dft", "energy_above_hull_meV_per_atom": 14, "magnetic_order": "none"}, "notes_on_the_results": {"notes": ["Two bands meet at the conduction bottom, to within 5 meV.", "Three bands meet at the valence top, to within 5 meV."]}, "run_times": {"this_property": ["r²SCAN single point with band energies (16 atoms, 3×3×3 k-mesh, bands at 28 k-points): 18 s on 4 vCPUs (Intel Xeon).", "r²SCAN single point with band energies, 4 runs (16 atoms, 3×3×3 k-mesh): from 6 s (bands at 161 k-points) to 46 s (bands at 320 k-points) on 16 vCPUs, summing to 1.7 min.", "BoltzTraP2, band interpolation and Boltzmann transport (16 atoms, 12 bands, 278 irreducible k-points): 4 s on 4 vCPUs (AMD EPYC).", "Together these used 29 vCPU-minutes."]}}